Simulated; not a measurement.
{"formula": "Zr3CoNiPtAl3", "space_group": "P-6", "property": "Bader charges", "method": {"name": "r²SCAN, with Bader's analysis of the density", "program": "our DFT code", "known_error": "In our tests on over 100 crystals, our DFT code's and VASP's mean charges of an element differed by 0.01 e in the median, and by about 0.3 e at most, in perchlorates, where our DFT code's match a calculation with all the electrons."}, "notes": ["A Bader charge is not an oxidation state: in a salt it's usually smaller, and in an alloy it also counts how the atoms share the space.", "Our own script averages the atoms' charges, and gives any maximum of the density on a bond between two like atoms of a non-metal or metalloid to those atoms.", "Electrons between the atoms, as in an electride, count as an atom's unless the density has a maximum there.", "The values leave out spin–orbit coupling.", "The remaining notes are on the crystal's structure and ground state.", "r²SCAN can give a metal moments that are too large, or that the real one lacks, and can choose the wrong order."], "caution": "The crystal's structure or ground state is in some doubt; see the notes after the results.", "values": {"mean_charges_e": {"Zr": 1.55, "Co": -1.99, "Ni": -3.01, "Pt": -2.82, "Al": 1.06}, "mean_basin_volumes_Å3": {"Zr": 14.0, "Co": 20.3, "Ni": 24.6, "Pt": 28.6, "Al": 10.7}}, "structure": {"cell": {"a": 7.054, "c": 3.425}, "sites": [["Zr", "3j", 0.3152, 0.0637, 0], ["Co", "1b", 0, 0, 0.5], ["Ni", "1c", "1/3", "2/3", 0], ["Pt", "1f", "2/3", "1/3", 0.5], ["Al", "3k", 0.0851, 0.6645, 0.5]], "relaxed_in": "r²SCAN", "starting_structure": "a calculated one from the Open Quantum Materials Database"}, "ground_state": {"method": "r²SCAN", "program": "our DFT code", "energy_above_hull_meV_per_atom": 0, "magnetic_order": "antiferromagnetic", "kind_of_order_is_decided_in_this_method": false}, "notes_on_the_results": {"notes": ["The remaining notes are on the crystal's structure and ground state.", "The magnetic order is undecided, since the lowest states are too close to rank with confidence.", "In its magnetic order, a distortion shifts atoms by up to 0.02 Å, which is averaged out in the structure that is given."]}, "run_times": {"this_property": ["Our DFT code, r²SCAN single point with Bader charges (36 atoms, 192 k-points, spin-polarised): 2.6 min on 16 vCPUs (AMD EPYC)."]}}